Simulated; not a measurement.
{"formula": "SrAg2Ge2", "space_group": "I4/mmm", "property": "surface energy and work function", "of": {"face": "(1 0 1)", "terminations": ["Sr, with Ag at 1.03 Å beneath it as cut", "Ag, with Ge at 0.56 Å beneath it as cut"]}, "method": {"name": "r²SCAN on a slab", "program": "dft", "known_error": "In our r²SCAN tests, work functions were 0.2 eV too low on average and up to 0.7 (37 faces of 16 crystals), and five elements' mean surface energies within 21% of measurement; compounds' are untested."}, "notes": ["The surface stress is rough: in our test on one face of a metal, it went from 0.8 to 1.9 N/m with the mesh and the thickness.", "The cut breaks 15.4 Sr–Ag (3.50 Å), 15.4 Sr–Ge (3.39 Å), 7.7 Ag–Ag (3.16 Å) and 7.7 Ag–Ge (2.67 Å) bonds per nm², for the two new faces together.", "The slab's two sides differ, so its energy and stress are their means, and any pair of numbers is in the order of the terminations.", "The slab is bare and stoichiometric. A learned potential (PET-OMat) chose its cut and starting positions, from which r²SCAN relaxed it, with its middle held. A reconstruction may have been missed, and no other thickness was tried."], "values": {"mean_surface_energy_J_per_m2": 0.95, "work_function_eV": [1.96, 4.67], "mean_tensile_surface_stress_averaged_over_directions_N_per_m": 0.3, "outer_atoms_move_out_from_slab_middle_A": [{"Sr": -0.31}, {"Ag": -0.37}]}, "structure": {"cell": {"a": 4.469, "c": 10.766}, "sites": [["Sr", "2a", 0, 0, 0], ["Ag", "4d", 0, 0.5, 0.25], ["Ge", "4e", 0, 0, 0.3861]], "relaxed_in": "r²SCAN", "starting_structure": "a measured one from the Crystallography Open Database", "slab": {"atoms": 20, "thickness_A": 16.5, "surface_cell": {"a": 4.47, "b": 6.24, "gamma": 111.0}}}, "ground_state": {"method": "r²SCAN", "program": "dft", "energy_above_hull_meV_per_atom": 0, "magnetic_order": "none"}, "notes_on_the_results": {"notes": ["Another cut of this face gives 0.9 J/m²."]}, "run_times": {"this_property": ["The learned potential PET-OMat, first guess at the structure, which DFT may not use (5 atoms): 8 s on 4 vCPUs (AMD EPYC).", "The learned potential PET-OMat, screening and relaxations of candidate slabs, 3 runs (at most 112 atoms): from 32 s (1 face) to 2.9 min (12 faces) on 16 vCPUs, summing to 4.0 min.", "r²SCAN relaxation in a fixed cell, 5 runs (cell with vacuum): from 12 s (15 atoms, 81 k-points, 4 steps) to 80 s (20 atoms, 81 k-points, 6 steps) on 16 vCPUs (AMD EPYC), summing to 4.3 min.", "r²SCAN single point, 7 runs: from 14 s (15 atoms, 169 k-points, cell with vacuum) to 1.7 min (10 atoms, 1,008 k-points) on 16 vCPUs, summing to 6.4 min.", "r²SCAN single point, 3 runs (5 atoms): from 16 s (13×13×13 k-mesh) to 63 s (1,944 k-points) on 4 vCPUs (AMD EPYC), summing to 2.1 min.", "Together these used 4.1 vCPU-hours.", "These runs were for 5 cuts of its faces together."]}}